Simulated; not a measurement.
{"formula": "Mg2Pd4Cu3", "space_group": "C2/m", "property": "Bader charges", "method": {"name": "r²SCAN, with Bader's analysis of the density", "program": "our DFT code", "known_error": "In our tests on over 100 crystals, our DFT code's and VASP's mean charges of an element differed by 0.01 e in the median, and by about 0.3 e at most, in perchlorates, where our DFT code's match a calculation with all the electrons."}, "notes": ["Sites are numbered by element in the order of the structure's list, and are given only where an element's atoms differ by 0.05 e or more.", "A Bader charge is not an oxidation state: in a salt it's usually smaller, and in an alloy it also counts how the atoms share the space.", "Our own script averages the atoms' charges, and gives any maximum of the density on a bond between two like atoms of a non-metal or metalloid to those atoms.", "Electrons between the atoms, as in an electride, count as an atom's unless the density has a maximum there."], "values": {"mean_charges_e": {"Mg": 1.6, "Pd": -0.75, "Cu": -0.06}, "charges_of_unlike_sites_e": {"Pd1": -0.72, "Pd2": -0.79}, "mean_basin_volumes_Å3": {"Mg": 5.2, "Pd": 19.1, "Cu": 13.4}}, "structure": {"cell": {"a": 8.217, "b": 3.947, "c": 8.076, "beta": 104.43}, "sites": [["Mg", "4i", 0.3228, 0, 0.7772], ["Pd", "4i", 0.0175, 0, 0.339], ["Pd", "4i", 0.3394, 0, 0.1134], ["Cu", "2a", 0, 0, 0], ["Cu", "4i", 0.344, 0, 0.4483]], "relaxed_in": "r²SCAN", "starting_structure": "a calculated one from the Alexandria database"}, "ground_state": {"method": "r²SCAN", "program": "our DFT code", "energy_above_hull_meV_per_atom": 58, "magnetic_order": "none"}, "run_times": {"this_property": ["Our DFT code, r²SCAN single point with Bader charges (9 atoms, 768 k-points): 23 s on 16 vCPUs (AMD EPYC)."]}}